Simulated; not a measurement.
{"formula": "Sc6Si2BiSe3", "space_group": "C2/m", "property": "plasma frequency and Fermi velocity", "method": {"name": "r²SCAN", "program": "The DFT code and BoltzTraP2 26.3.1", "known_error": "In our tests on 28 metals, its plasma frequencies missed the measured ones by 13% in the median and were mostly too high, most of all in the magnets Fe and FeSn, at 1.7 and 2.6 times the measured."}, "notes": ["BoltzTraP2 interpolated the bands from 262 irreducible k-points. The sums over the Fermi surface are at 300 K, without spin–orbit coupling. The plasma frequency is Drude's, unscreened. All electrons are taken to have one mean free path λ, which isn't calculated. Correlations that make electrons heavier are left out."], "values": {"plasma_frequency_eV": 2.93, "rms_fermi_velocity_1e5_m_per_s": 5.48, "resistivity_times_mean_free_path_1e-16_ohm_m2": 32.5, "lowest_plasma_frequency_eV": 2.62, "highest_plasma_frequency_eV": 3.28, "resistivity_times_mean_free_path_along_best_axis_1e-16_ohm_m2": 26.9, "resistivity_times_mean_free_path_along_worst_axis_1e-16_ohm_m2": 40.5}, "structure": {"cell": {"a": 17.214, "b": 3.925, "c": 7.947, "beta": 103.54}, "sites": [["Sc", "4i", 0.1718, 0, 0.5763], ["Sc", "4i", 0.1738, 0, 0.1057], ["Sc", "4i", 0.492, 0, 0.732], ["Si", "4i", 0.3322, 0, 0.6632], ["Bi", "2a", 0, 0, 0], ["Se", "2c", 0, 0, 0.5], ["Se", "4i", 0.3359, 0, 0.166]], "relaxed_in": "r²SCAN", "starting_structure": "a calculated one from the Alexandria database"}, "ground_state": {"method": "r²SCAN", "program": "dft", "energy_above_hull_meV_per_atom": 57, "magnetic_order": "none"}, "notes_on_the_results": {"notes": ["The plasma frequency is 3.28 eV along b, 2.85 at 14° from the normal to the ab plane and 2.62 at 14° from a, with a root mean square of 2.93. On their own k-mesh, these sums have 0.24 states per eV and atom at the Fermi level.", "The resistivity times λ is 26.9 × 10⁻¹⁶ Ω m² along b, 33.0 at 14° from the normal to the ab plane and 40.5 at 14° from a, with a harmonic mean of 32.5."]}, "run_times": {"this_property": ["r²SCAN single point with band energies, 3 runs (12 atoms, 200 k-points): from 14 s (bands at 86 k-points) to 20 s (bands at 320 k-points) on 16 vCPUs (AMD EPYC), summing to 50 s.", "BoltzTraP2, band interpolation and Boltzmann transport, 2 runs (12 atoms, 5 bands): 3 s (86 irreducible k-points) and 3 s (262 irreducible k-points) on 4 vCPUs (AMD EPYC).", "Together these used 14 vCPU-minutes."]}}